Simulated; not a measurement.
{"formula": "Ba2LaVO6", "space_group": "Fm-3m", "property": "band gap under pressure", "method": {"name": "r²SCAN, from cells of slightly less and more volume with the shape and atoms relaxed, at 0 K", "program": "dft", "known_error": "In our tests of r²SCAN on nine mostly stiff crystals without moments, the gap's dE/d ln V was on average 1.0 eV from the measured one and its dE/dP 7 meV per GPa, though a soft crystal's error per GPa can be many times that."}, "notes": ["The remaining notes are on the crystal's structure and ground state.", "The gap in r²SCAN is typically 20 to 30% too narrow, by our tests."], "structure": {"cell": {"a": 8.476}, "sites": [["Ba", "8c", 0.25, 0.25, 0.25], ["La", "4a", 0, 0, 0], ["V", "4b", 0.5, 0.5, 0.5], ["O", "24e", 0.2774, 0, 0]], "relaxed_in": "r²SCAN", "starting_structure": "a calculated one from the Materials Project"}, "values": {"gap_slope_with_pressure_meV_per_GPa": 16.8, "gap_slope_with_log_volume_eV": -2.32, "least_direct_gap_slope_with_log_volume_eV": -2.37, "hydrostatic_bulk_modulus_GPa": 138}, "ground_state": {"method": "r²SCAN", "program": "dft", "energy_above_hull_meV_per_atom": 157, "band_gap_eV": 1.88, "magnetic_order": "none"}, "notes_on_the_results": {"notes": ["With 2% less and more volume (steps of 0.02 in ln V), and the shape and atoms relaxed, the pressure changes by +2.88 and −2.63 GPa, which is a bulk modulus of 138 GPa.", "The r²SCAN gap changes by +47 meV when squeezed and by −46 meV when stretched, so dE/d ln V is −2.32 eV and dE/dP is 16.8 meV per GPa.", "The least direct gap changes by +48 meV when squeezed and by −47 meV when stretched, so its dE/d ln V is −2.37 eV and its dE/dP is 17.2 meV per GPa."]}, "run_times": {"this_property": ["r²SCAN relaxation in a fixed cell, 3 runs (10 atoms, 7×7×7 k-mesh): from 14 s (1 step) to 21 s (3 steps) on 4 vCPUs (Intel Xeon), summing to 56 s.", "r²SCAN single point with band energies, 3 runs (10 atoms, 4×4×4 k-mesh, bands at 23 k-points): 5 to 10 s each on 4 vCPUs, summing to 25 s.", "Together these used 5.4 vCPU-minutes."]}}